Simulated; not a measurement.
{"formula": "BaZnIn2Al", "space_group": "I-4m2", "property": "plasma frequency and Fermi velocity", "method": {"name": "r²SCAN", "program": "The DFT code and BoltzTraP2 26.3.1", "known_error": "In our tests on 28 metals, its plasma frequencies missed the measured ones by 13% in the median and were mostly too high, most of all in the magnets Fe and FeSn, at 1.7 and 2.6 times the measured."}, "notes": ["BoltzTraP2 interpolated the bands from 957 irreducible k-points. The sums over the Fermi surface are at 300 K, without spin–orbit coupling. The plasma frequency is Drude's, unscreened. All electrons are taken to have one mean free path λ, which isn't calculated. Correlations that make electrons heavier are left out."], "structure": {"cell": {"a": 4.701, "c": 11.86}, "sites": [["Ba", "2a", 0, 0, 0], ["Zn", "2c", 0, 0.5, 0.25], ["In", "4e", 0, 0, 0.3769], ["Al", "2d", 0, 0.5, 0.75]], "relaxed_in": "r²SCAN", "starting_structure": "a calculated one from the Alexandria database"}, "values": {"plasma_frequency_eV": 4.47, "rms_fermi_velocity_1e5_m_per_s": 7.56, "resistivity_times_mean_free_path_1e-16_ohm_m2": 19.6, "lowest_plasma_frequency_eV": 3.67, "highest_plasma_frequency_eV": 4.81, "resistivity_times_mean_free_path_along_best_axis_1e-16_ohm_m2": 17.5, "resistivity_times_mean_free_path_along_worst_axis_1e-16_ohm_m2": 25.8}, "ground_state": {"method": "r²SCAN", "program": "dft", "energy_above_hull_meV_per_atom": 44, "magnetic_order": "none"}, "notes_on_the_results": {"notes": ["The plasma frequency is 4.81 eV in the ab plane and 3.67 along c, with a root mean square of 4.47. On their own k-mesh, these sums have 0.35 states per eV and atom at the Fermi level.", "The resistivity times λ is 17.5 × 10⁻¹⁶ Ω m² in the ab plane and 25.8 along c, with a harmonic mean of 19.6."]}, "run_times": {"this_property": ["r²SCAN single point with band energies, 5 runs (5 atoms, 400 k-points): from 13 s (bands at 153 k-points) to 26 s (bands at 320 k-points) on 4 vCPUs (AMD EPYC), summing to 1.8 min.", "r²SCAN single point with band energies, 2 runs (5 atoms, 400 k-points): 11 s (bands at 387 k-points) and 16 s (bands at 957 k-points) on 16 vCPUs (AMD EPYC).", "BoltzTraP2, band interpolation and Boltzmann transport, 4 runs (5 atoms): from 6 s (3 bands, 65 irreducible k-points) to 9 s (4 bands, 957 irreducible k-points) on 4 vCPUs (AMD EPYC), summing to 30 s.", "Together these used 16 vCPU-minutes."]}}